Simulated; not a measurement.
{"formula": "Sr3CaHf4O12", "space_group": "Pm", "property": "point defect", "of": {"defect": "N on O's site", "site": ["O", "2c", 0.7085, 0.2872, 0.6882]}, "method": {"name": "DD-RSH-CAM supercell at one k-point, with the atoms held where r²SCAN left them after a search in PBEsol, and corrected for its size", "program": "VASP 6.6.1, with our DFT code for the band gap and the permittivities, and pydefect 0.10.1 for the correction", "known_error": "Four deep acceptors' levels were 0.4 to 1.2 eV deeper than measured."}, "notes": ["The remaining notes are on the crystal's structure and ground state.", "The gap in r²SCAN is typically 20 to 30% too narrow, by our tests."], "caution": "Some of these results are doubtful; see the notes after them.", "values": {"host_band_gap_eV": 7.3, "stable_charges": [3, 2, 0, -1], "further_charges_may_be_stable": true, "transition_levels": [{"charges": "+3/+2", "above_valence_band_eV": 2.38, "below_conduction_band_eV": 4.92}, {"charges": "+2/0", "above_valence_band_eV": 2.75, "below_conduction_band_eV": 4.55}, {"charges": "0/-1", "above_valence_band_eV": 3.3, "below_conduction_band_eV": 4.0}]}, "structure": {"cell": {"a": 5.718, "b": 8.121, "c": 5.782, "beta": 90.16}, "sites": [["Sr", "1a", 0, 0, 0], ["Sr", "1a", 0.4846, 0, 0.507], ["Sr", "1b", 0.4981, 0.5, 0.4436], ["Ca", "1b", 0.9856, 0.5, 0.9306], ["Hf", "2c", 0.4928, 0.2525, 0.9738], ["Hf", "2c", 0.9938, 0.2519, 0.4712], ["O", "1a", 0.5635, 0, 0.9655], ["O", "1a", 0.9202, 0, 0.4485], ["O", "1b", 0.0655, 0.5, 0.5124], ["O", "1b", 0.3994, 0.5, 0.9856], ["O", "2c", 0.2092, 0.2093, 0.757], ["O", "2c", 0.2846, 0.2158, 0.2631], ["O", "2c", 0.7085, 0.2872, 0.6882], ["O", "2c", 0.7877, 0.3009, 0.1794]], "relaxed_in": "r²SCAN", "starting_structure": "a calculated one from the Materials Project"}, "ground_state": {"method": "r²SCAN", "program": "our DFT code", "energy_above_hull_meV_per_atom": 8, "magnetic_order": "none"}, "notes_on_the_results": {"notes": ["Charges from +3 to −1 were calculated, in a supercell of 80 atoms whose images lie 11.4 Å apart. There, at one mean-value k-point, away from Γ, VASP relaxed 21 defect structures with PBEsol, and then, with r²SCAN, the best at each charge that the defect held. A relaxation stops, often at its first step in the second functional, once it is predicted to gain under 4 meV more in the first or 8 meV in the second, and that gain is counted. One that runs out of steps may have up to 50 meV left. The size correction (after Kumagai and Oba) uses a static permittivity of 26 to 33 by axis. Of three sites it is on the one that is lowest at a charge of −1, by 0.02 and 0.09 eV in PBEsol. Its other charges were started only there, and on another site its levels may differ. Of the eight sites that O has, only three were calculated.", "VASP then ran DD-RSH-CAM on five of the defect's structures and on the perfect cell, with the atoms held. Those are the states that were stable in r²SCAN or might become so, and the hybrid hasn't tested any other charge. The valence-band top is the perfect cell's highest level, moved by r²SCAN's step from its k-point to the true top, and the gap of 7.3 eV is DD-RSH-CAM's by our DFT code. These values leave out spin–orbit coupling, which narrows the ground state's gap by 0.09 eV. DD-RSH-CAM's share of exact exchange falls from 100% at short range to 24% at long range, which is the inverse of the crystal's electronic permittivity, and is half way between at 0.3 Å. Where a band edge is made of d levels whose shell isn't full, DD-RSH-CAM's gap can be far too wide: by 1 to 3 eV in the monoxides from MnO to NiO (Liu et al., 2020, J. Phys.: Condens. Matter 32, 015502). In our tests it is 0.7 eV too wide in TiO₂, whose shell is empty, and in LiCoO₂, whose cobalt has no moment, it is 6.5 eV where HSE06 gives 4.2.", "As the Fermi level rises through the gap, the defect's charge goes from +3 to +2, then 0, then −1. (+3/+2) lies 2.38 eV above the valence-band top and 4.92 eV below the conduction-band bottom. (+2/0) lies 2.75 eV above the valence-band top and 4.55 eV below the conduction-band bottom. It takes more than one electron at once, but there the charge +1 lies 0.02 eV higher, so near that a negative U isn't shown. (0/−1) lies 3.30 eV above the valence-band top and 4.00 eV below the conduction-band bottom.", "Counting from the valence-band top, the study from r²SCAN's energies, in HSE06's gap of 5.9 eV, has (+3/+2) at 1.48 eV; (+2/+1) at 1.70 eV; (+1/0) at 1.71 eV; (0/−1) at 2.32 eV. That puts (+3/+2) 4.42 eV, (+2/+1) 4.20 eV, (+1/0) 4.19 eV and (0/−1) 3.59 eV below HSE06's conduction-band bottom.", "At a charge of −1, it has 2 Hf at 2.03 Å and 1 Sr at 2.57 Å, where O had 2 Hf at 2.08 Å and 1 Sr at 2.53 Å. At a charge of 0, with one unpaired electron and 74% of the atoms' spin on one N, it has 2 Hf at 2.15 Å and 1 Sr at 2.63 Å, where O had 2 Hf at 2.08 Å and 1 Sr at 2.53 Å. At a charge of +2, with one unpaired electron and 64% of the atoms' spin on one N, it has 1 O at 1.39 Å, 2 Hf at 2.18 to 2.26 Å and 1 Sr at 2.66 Å, where O had 2 Hf at 2.08 Å and 1 Sr at 2.53 Å, and one O atom has moved 1.4 Å towards the defect's site. At a charge of +3, with two unpaired electrons and 87% of the atoms' spin on one N and one O, it has 1 O at 1.29 Å and 1 Sr at 2.66 Å, where O had 2 Hf at 2.08 Å and 1 Sr at 2.53 Å (of which 2 Hf are now 2.35 Å away), and lies 0.4 Å off the site, and one O atom has moved 1.4 Å towards the defect's site.", "At a charge of +3, DD-RSH-CAM leaves a force of 2.3 eV/Å, net of any in the perfect cell, on an atom, so that state might gain up to some tenths of an eV by relaxing.", "No charge more positive than +3 was calculated, though it may reach one, so a level may be missing. Each charge's spin was chosen at a k-point that splits degenerate levels, and in PBEsol unless another came close there, so a higher one may be the true one. Only the nearest neighbours are listed, so longer bonds may be left out."]}, "run_times": {"this_property": ["Our DFT code, r²SCAN DFPT permittivity and Born charges with their ground state (20 atoms, 36 k-points, further k-points of its own for the field's response): 27 s on 16 vCPUs (AMD EPYC).", "Our DFT code, RPA@r²SCAN dielectric matrix at one q-point with its ground state (20 atoms, 2 k-points, 1,120 empty bands, 150 eV screening cutoff): 31 s on 16 vCPUs (Intel Xeon).", "Our DFT code, DD-RSH-CAM single point (20 atoms, 24 k-points): 1.7 min on 16 vCPUs (Intel Xeon 6975P-C).", "Our DFT code, DD-RSH-CAM's screened stand-in single point with band energies (20 atoms, 24 k-points, bands at 1 k-point): 1.8 min on 16 vCPUs (Intel Xeon).", "Our DFT code, r²SCAN single point (20 atoms, 36 k-points): 29 s on 4 vCPUs (Intel Xeon).", "Our DFT code, HSE06 single point with band energies (20 atoms, 24 k-points, bands at 1 k-point): 89 s on 16 vCPUs (Intel Xeon).", "Our DFT code, r²SCAN single point with band energies (20 atoms, 64 k-points, bands at 4 k-points): 43 s on 4 vCPUs (Intel Xeon).", "Our DFT code, r²SCAN DFPT Γ-point phonons, permittivity and Born charges with their ground state (20 atoms, 36 k-points, further k-points of its own for the field's response): 1.8 min on 16 vCPUs (Intel Xeon).", "pydefect, finite-size charge corrections, 27 runs: 1 to 3 s each on 4 vCPUs, summing to 51 s.", "Its runs, timed or not, include those on the perfect crystal, and the semilocal search for the defect's structures."]}}